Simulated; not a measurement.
{"formula": "ZrPt3", "space_group": "P6_3/mmc", "property": "electric field gradients and quadrupole couplings", "method": {"name": "r²SCAN", "program": "dft", "known_error": "These runs use's own PAW data, which differ from the ground state's."}, "notes": ["The gradients are for atoms at rest. Vzz is the tensor's principal value of largest size. A coupling is the size of eQVzz/h, for the isotope's tabulated quadrupole moment Q (Stone, IAEA, INDC(NDS)-0833, 2021). A site's number counts its element's sites in the structure's order.", "Spin–orbit coupling is left out, which can move the gradients at and beside Pt. In our tests it moved some heavy elements' by next to nothing, and Bi's in Bi₂Se₃ by over half."], "structure": {"cell": {"a": 5.688, "c": 9.296}, "sites": [["Zr", "2a", 0, 0, 0], ["Zr", "2c", "1/3", "2/3", 0.25], ["Pt", "6g", 0.5, 0, 0], ["Pt", "6h", 0.8298, 0.6596, 0.25]], "relaxed_in": "r²SCAN", "starting_structure": "a calculated one from the Materials Project"}, "values": {"sites": {"Zr1": {"Vzz_1e21_V_per_m2": -2.54, "asymmetry": 0.0, "isotope": "91Zr", "quadrupole_coupling_size_MHz": 10.8, "highest_NQR_line_MHz": 3.24}, "Zr2": {"Vzz_1e21_V_per_m2": null}, "Pt1": {"Vzz_1e21_V_per_m2": -12.8, "asymmetry": 0.15, "Vzz_axis": "at 41° to its shortest bond (to Pt)"}, "Pt2": {"Vzz_1e21_V_per_m2": 9.77, "asymmetry": 0.34, "Vzz_axis": "at right angles to c (towards a neighbouring Zr)"}}}, "ground_state": {"method": "r²SCAN", "program": "dft", "energy_above_hull_meV_per_atom": 0, "magnetic_order": "none"}, "notes_on_the_results": {"notes": ["In 10²¹ V/m², Vzz comes out as under 0.005 in size at Zr2. That isn't given as a value, since it changes much with the k-points.", "By Löwdin's projections in the DFT code, Pt1's d orbitals hold 9.00 electrons, and dxy + dx²−y² − (dxz + dyz)/2 − dz² is −0.02, with z along the axis of Vzz; Pt2's d orbitals hold 8.98 electrons, and dxy + dx²−y² − (dxz + dyz)/2 − dz² is +0.02, with z along the axis of Vzz. These counts move charge from anions to cations, so they compare only between sites with like neighbours, and to about 0.03 electron. A positive imbalance makes Vzz more positive, but uneven p orbitals, which aren't counted, often outweigh it.", "The gradient at Pt1 and Pt2 is what is left of large parts that cancel.", "At Zr1, a coarser mesh of k-points may change the gradient by up to a quarter, or by 0.04 × 10²¹ V/m² where it is small.", "We haven't compared a gradient at Pt1 and Pt2 with measurement, so the known error doesn't cover it."]}, "run_times": {"this_property": ["r²SCAN single point with electric field gradients (16 atoms, 847 k-points): 48 s on 4 vCPUs (Intel Xeon).", "r²SCAN single point with electric field gradients on a coarser k-mesh as a check (16 atoms, 486 k-points): 81 s on 4 vCPUs (Intel Xeon).", "r²SCAN single point (16 atoms, 486 k-points): 36 s on 4 vCPUs (AMD EPYC).", "Together these used 11 vCPU-minutes."]}}